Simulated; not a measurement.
{"step": "H in the O vacancy + H on a nearby anion → the vacancy + H₂, in a cell of charge +2", "site": "a vacancy of O", "place": "1.3 Å into the amorphous Al₂O₃ from interface 2, amorphous InGaZn₄O₇ over amorphous Al₂O₃", "stack": "amorphous Al₂O₃ on amorphous InGaZn₄O₇", "series": ["the reactions of one O vacancy (at O135, a vacancy of O) in a stack of amorphous Al₂O₃ on amorphous InGaZn₄O₇, by the reagent", "the step H in the O vacancy + H on a nearby anion → the vacancy + H₂, in a cell of charge +2, at the O vacancy of amorphous Al₂O₃ in a stack of amorphous Al₂O₃ on amorphous InGaZn₄O₇, by its depth at interface 2, amorphous InGaZn₄O₇ over amorphous Al₂O₃"], "model": "The clean cell has 273 atoms and is 11.0 × 11.0 Å in the plane. It repeats 14 Å of amorphous InGaZn₄O₇ and 11 Å of amorphous Al₂O₃, with no vacuum. The periodic stack has 14 Å of amorphous InGaZn₄O₇ and 11 Å of amorphous Al₂O₃, with two abrupt interfaces and no hydrogen. Both glasses were melted and quenched together, with walls to keep their cations from mixing, on the learned potential NEP89, and then annealed on the learned potential PET-MAD, while a restraint kept the layers from polarising along the normal. This one was chosen from 10 that r²SCAN relaxed, by their energies, gaps, built-in fields and odd coordinations. r²SCAN aged it by keeping whichever of 490 local disturbances lowered it, and relaxed its atoms and its period at a fixed area. The disorder of so small a cell leaves a built-in field of about 0.6 V/nm in the amorphous Al₂O₃, in r²SCAN. It is one model of many possible local structures.", "method": "Plane-wave PAW DFT in our DFT code, with waves that fade out about a cutoff of 510 eV and end at 561, the one k-point (¼, ¼, ¼) and 0.01 eV of Gaussian smearing. A model of springs sketched routes for this step, with its possible partners and the sides from which they meet. PET-MAD and another learned potential followed those, and proposed 8 routes. The meta-GGA r²SCAN took a single point at each one's top, and relaxed the ends of each, with all atoms free in a fixed lattice. It ran a climbing-image nudged elastic band of five inner images on 3 of them, and the one with about the lowest top is given, with a preference for the named bonds and for low ends. The screened hybrid HSE06 then relaxed that route's ends and band again. The values in the double range-separated hybrid HISS are single points on HSE06's structures. A charge's periodic images are removed by this study's own solution of Komsa and Pasquarello's model for layered dielectrics. A band edge is the bulk's in the same functional, lined up by the potential in its layer. Every functional's start, top and end were solved with a search for lower electronic states. This is one step at one site of one model, and another mechanism can be lower. The energies have no vibrations, tunnelling or temperature.", "known_errors": "Against 10 measured activation energies of H₂'s reaction with dangling bonds and of the H's loss, with zero-point terms, HSE06 was 0.35 eV off on average (16% of their size). That missed our marks, but beat predicting no change between like cases. The others' mean misses were: HISS 0.36 eV (17%), r²SCAN 0.39 eV (18%). At the Si and Ge of a channel, its barriers counted from H₂ in the gas were on average 0.33 eV too low (21%), and its energies to free an H atom 0.48 eV too high (18%). Some of the measured barriers count from H₂ dissolved in the oxide, which could move that first error by 0.1 eV (6%) either way. Those are all in Si, SiGe, SiC or SiO₂, and no other material's, passivant's or step's energy was checked. In 162 cases drawn at random, a wider search from another seed found a top over 0.1 eV lower in r²SCAN for 11, by up to 1.05 eV (65% of its barrier). In 124 cases, VASP's r²SCAN barrier on the same structures differed by 0.01 eV on average (0.9%).", "notes": ["In HSE06 and r²SCAN an atom over 5 Å away moves by over 0.4 Å between the ends, so the energies may include a change in the stack itself.", "In r²SCAN another route's start, with the reactants placed otherwise, lies 0.40 eV under this one's, so the barrier from there is that much higher.", "The two paths differ in whether Al174–O250 changes, so some of the functionals' spread may come from that."], "conventions": "The reaction energy is the end's less the start's. Each is this route's own local minimum, with the reactants or the products side by side, and their lowest form can lie well under it. Atoms keep their numbers in the clean stack, but for added ones and the site's own H, which follow those, and z runs across the layers. Each near atom is given in one periodic image, so a bond may cross the cell's edge. An IAO charge is an atom's charge in our DFT code's intrinsic atomic orbitals. This thin cell's gap is wider than the bulk's, so it can hold a carrier on atoms that it would leave in a thick layer.", "bonds_in_HSE06": {"broken": ["O100–Al151", "O113–H275", "Al152–H274", "Al154–H274", "Al159–O236", "Al170–O264", "Al176–O229"], "formed": ["In17–O226", "In20–O113", "Zn60–O80", "O100–Al152", "O127–Al178", "Al154–O272", "Al171–O250", "Al190–O238", "H274–H275"]}, "reverse_barrier_eV": {"HSE06": 1.04, "HISS": 1.2, "r²SCAN": 1.08}, "agreement_of_the_functionals": {"spread_of_the_barrier": "0.33 eV, or 70% of HSE06's barrier", "all_give_the_reaction_energy_one_sign": true}, "paths": {"HSE06": {"distance_along_it_angstrom": [0.0, 1.67, 3.4, 5.09, 6.49, 8.55, 9.68], "uncorrected_energy_eV": [0.0, 0.26, 0.18, 0.49, -0.28, -0.48, -0.5], "lengths_angstrom": {"In17–O226": [2.7, 2.3, 2.25, 2.23, 2.22, 2.18, 2.18], "In20–O113": [2.88, 2.21, 2.18, 2.22, 2.16, 2.14, 2.14], "In20–H274": [2.96, 3.1, 3.42, 3.27, 2.65, 3.11, 3.84], "Zn60–O80": [2.71, 2.67, 2.38, 2.28, 2.27, 2.27, 2.28], "O100–Al151": [1.92, 2.48, 3.12, 3.13, 3.29, 3.23, 3.22], "O100–Al152": [3.08, 2.15, 1.91, 1.87, 1.89, 1.87, 1.87], "O113–H275": [0.98, 0.97, 0.97, 1.18, 2.4, 2.72, 2.43], "O127–Al178": [2.86, 2.71, 2.16, 1.97, 1.99, 2.01, 2.01], "Al152–H274": [1.61, 1.63, 1.67, 1.94, 2.44, 3.34, 3.47], "Al154–O272": [2.96, 2.77, 2.24, 1.97, 1.87, 1.87, 1.87], "Al154–H274": [1.86, 1.66, 1.67, 1.86, 2.32, 3.15, 2.69], "Al159–O236": [1.99, 2.04, 2.33, 2.63, 2.59, 2.55, 2.55], "Al170–O264": [1.91, 1.91, 2.0, 2.88, 2.93, 2.9, 2.89], "Al171–O250": [2.65, 2.56, 2.19, 2.07, 2.02, 2.01, 2.01], "Al176–O229": [2.17, 2.2, 2.39, 2.58, 2.61, 2.58, 2.57], "Al190–O238": [2.31, 2.22, 2.05, 1.99, 1.99, 2.0, 2.0], "H274–H275": [2.25, 1.97, 1.89, 1.02, 0.74, 0.76, 0.77]}}, "r²SCAN": {"distance_along_it_angstrom": [0.0, 1.19, 3.22, 5.0, 6.49, 8.19, 9.43], "uncorrected_energy_eV": [0.0, 0.18, 0.13, 0.39, -0.39, -0.57, -0.63], "lengths_angstrom": {"In17–O226": [2.6, 2.33, 2.27, 2.24, 2.23, 2.19, 2.19], "In20–O113": [2.88, 2.28, 2.19, 2.23, 2.17, 2.15, 2.15], "In20–H274": [2.94, 3.06, 3.39, 3.28, 2.62, 2.97, 3.85], "Zn60–O80": [2.6, 2.54, 2.34, 2.26, 2.25, 2.26, 2.26], "O100–Al151": [1.93, 2.09, 3.14, 3.15, 3.32, 3.27, 3.24], "O100–Al152": [3.09, 2.61, 1.92, 1.87, 1.89, 1.87, 1.87], "O113–H275": [0.99, 0.97, 0.97, 1.16, 2.43, 2.69, 2.46], "O127–Al178": [2.84, 2.73, 2.18, 1.97, 1.99, 2.0, 2.01], "Al152–H274": [1.61, 1.62, 1.67, 1.91, 2.48, 3.17, 3.47], "Al154–O272": [2.97, 2.82, 2.29, 1.98, 1.87, 1.87, 1.87], "Al154–H274": [1.86, 1.71, 1.67, 1.85, 2.37, 3.08, 2.7], "Al159–O236": [2.0, 2.03, 2.29, 2.62, 2.57, 2.55, 2.54], "Al170–O264": [1.91, 1.91, 1.98, 2.87, 2.93, 2.92, 2.89], "Al171–O250": [2.65, 2.59, 2.23, 2.07, 2.02, 2.01, 2.01], "Al174–O250": [1.92, 1.94, 2.06, 2.18, 2.26, 2.3, 2.29], "Al176–O229": [2.19, 2.23, 2.39, 2.6, 2.63, 2.61, 2.59], "Al190–O238": [2.33, 2.26, 2.06, 2.0, 2.0, 2.0, 2.0], "H274–H275": [2.26, 2.15, 1.92, 1.05, 0.74, 0.76, 0.77]}}}, "hydrogen's_vibrations_in_r²SCAN": {"moving_atoms_with_all_others_held": ["H274", "H275"], "harmonic_modes_per_cm": {"start": [792, 887, 898, 1077, 1919, 3225], "top": ["271i", 692, 972, 1299, 1735, 1851], "end": [415, 671, 699, 802, 1013, 3864]}, "zero_point_energy_to_add_eV": {"barrier": {"H": -0.139, "D": -0.099}, "reverse_barrier": {"H": -0.057, "D": -0.04}, "reaction_energy": {"H": -0.083, "D": -0.058}}}, "rates": {"about": "Estimates as (kT/h) exp(−barrier/kT), with any zero-point term above, and with no entropy or tunnelling. They are for atoms that already lie as at that end, so the supply of a reactant isn't in them. A barrier under 0.15 eV has none, nor has a path with no top between its ends, or an end that is held or that lies over a dip. The isotope ratio is from the harmonic partition functions of the modes above. An error of 0.1 eV is a factor of 18 at 125 °C, and of 6 at 400 °C.", "forward at 125 °C": {"spread_in_decades": 4.2, "rate_over_that_with_D_for_every_moving_H": 3.5}, "forward at 400 °C": {"spread_in_decades": 2.5, "rate_over_that_with_D_for_every_moving_H": 2.3}, "reverse at 125 °C": {"log10_per_second": {"HSE06": 0.5, "HISS": -1.5, "r²SCAN": 0.0}, "spread_in_decades": 2.0, "rate_over_that_with_D_for_every_moving_H": 2.2}, "reverse at 400 °C": {"log10_per_second": {"HISS": 4.6, "r²SCAN": 5.5}, "spread_in_decades": 1.2, "rate_over_that_with_D_for_every_moving_H": 1.9}}, "electrons_in_HSE06": {"gap of amorphous InGaZn₄O₇, eV": 2.47, "start": {"iao_charges": {"H274": -0.26, "H275": 0.36, "Al152": 1.24, "Al154": 1.27, "In20": 1.23, "O113": -0.88}}, "top": {"iao_charges": {"H274": -0.24, "H275": 0.28, "Al152": 1.31, "Al154": 1.23, "In20": 1.24, "O113": -0.9}}, "end": {"iao_charges": {"H274": 0.07, "H275": -0.11, "Al152": 1.34, "Al154": 1.31, "In20": 1.24, "O113": -1.0}}}, "ends_in_HSE06": {"start": [{"atom": "H274", "bonds_angstrom": {"Al152": 1.607, "Al154": 1.862}, "bond_angles_degrees": [133.1]}, {"atom": "H275", "bonds_angstrom": {"O113": 0.985}}, {"atom": "Al152", "bonds_angstrom": {"H274": 1.607, "O221": 1.725, "O129": 1.788, "O113": 1.856}, "bond_angles_degrees": [90.4, 106.4, 107.8, 111.7, 114.9, 121.3]}, {"atom": "Al154", "bonds_angstrom": {"O223": 1.78, "O254": 1.781, "O233": 1.799, "H274": 1.862, "O267": 1.883}}, {"atom": "In20", "bonds_angstrom": {"O139": 2.096, "O109": 2.097, "O226": 2.173, "O240": 2.215, "O120": 2.224}}, {"atom": "O113", "bonds_angstrom": {"H275": 0.985, "Al152": 1.856, "Zn58": 2.135}, "bond_angles_degrees": [90.1, 106.6, 110.5]}], "end": [{"atom": "H274", "bonds_angstrom": {"H275": 0.769}}, {"atom": "H275", "bonds_angstrom": {"H274": 0.769}}, {"atom": "Al152", "bonds_angstrom": {"O113": 1.773, "O221": 1.805, "O129": 1.814, "O100": 1.868}, "bond_angles_degrees": [80.7, 102.0, 105.4, 111.6, 122.0, 133.7]}, {"atom": "Al154", "bonds_angstrom": {"O254": 1.761, "O223": 1.776, "O233": 1.827, "O272": 1.867, "O267": 1.89}}, {"atom": "In20", "bonds_angstrom": {"O113": 2.14, "O139": 2.177, "O109": 2.219, "O120": 2.262, "O240": 2.272, "O226": 2.301}}, {"atom": "O113", "bonds_angstrom": {"Al152": 1.773, "Zn58": 1.99, "In20": 2.14}, "bond_angles_degrees": [112.9, 116.9, 128.3]}]}, "near_atoms_in_HSE06_angstrom": {"start": {"H275": [-0.4, 1.2], "H274": [0.55, -0.15, -0.76], "O113": [-0.44, -1.65, 0.92], "Al152": [0.12, -1.7, -0.85], "Zn58": [-2.57, -1.61, 1.03], "In20": [1.87, -0.22, 1.89], "O100": [2.43, -0.52, -2.51], "O221": [-1.28, -1.92, -1.83], "O226": [0.01, 0.88, 2.09], "O223": [-1.73, 0.83, -1.37], "Al154": [-0.06, 1.38, -1.62], "Zn26": [-0.86, 2.53, 1.28], "O267": [-0.19, 2.9, -0.51], "Al159": [-2.69, -0.66, -2.08], "O254": [1.68, 1.7, -1.37], "O240": [2.66, 1.74, 1.24], "O129": [1.62, -2.63, -1.14], "Al177": [1.74, 2.82, 0.05], "O235": [-3.69, -0.93, -0.49], "O95": [-2.97, -0.4, 2.44], "O109": [3.13, -1.26, 0.57], "Al169": [3.09, -1.48, -1.23], "Zn59": [-1.46, 0.45, 3.38], "O233": [-0.12, 1.24, -3.41], "O242": [-2.89, -3.26, 0.2], "Zn43": [-3.72, 1.02, 1.41], "O120": [1.83, -2.08, 3.11], "In17": [1.9, 2.5, 3.12], "O229": [-2.39, -0.38, -3.91], "O139": [2.61, 0.58, 3.68], "Al178": [-3.0, 2.08, -1.8], "O217": [-4.01, 1.85, -0.3], "Al170": [-4.31, -2.77, -0.79], "In19": [-0.19, -2.9, 3.49], "O272": [-0.65, 3.99, -2.89], "O236": [-3.74, -2.29, -2.51], "Al151": [2.21, -0.4, -4.41], "Al171": [-0.97, 2.71, -4.06], "O238": [0.87, 5.34, -1.54], "Al190": [0.12, 5.36, -3.73], "O127": [-5.03, 4.05, -2.17], "Al176": [-3.48, -1.82, -5.11], "O250": [-0.92, 5.09, -5.22], "O264": [-4.9, -4.4, -1.6], "O80": [-4.18, 4.71, 3.9], "Zn60": [-5.0, 4.28, 6.45]}, "top, those over 0.1 Å from the start": {"H275": [0.0, 0.0, 0.0], "H274": [0.09, -0.84], "O113": [0.12, -1.03], "Al152": [0.57, -1.26, -1.28], "Zn58": [-1.88, -1.26, 0.93], "In20": [1.77, -0.26, 1.84], "O100": [2.11, -0.23, -1.56], "O221": [-1.09, -1.59, -1.89], "O226": [0.12, 1.23, 2.43], "O223": [-1.89, 1.4, -1.45], "Al154": [-0.29, 2.11, -1.8], "Zn26": [-0.87, 2.65, 1.48], "O267": [-0.23, 3.17, -0.25], "Al159": [-2.5, -0.19, -2.01], "O254": [1.5, 2.38, -1.64], "O240": [2.56, 1.71, 1.1], "O129": [1.82, -2.59, -1.35], "Al177": [1.69, 3.01, 0.12], "O235": [-3.41, -0.68, -0.48], "O95": [-2.76, -0.28, 2.34], "O109": [3.26, -1.48, 0.79], "Al169": [3.22, -1.47, -0.99], "Zn59": [-1.37, 0.52, 3.47], "O233": [-0.24, 1.45, -3.51], "O242": [-2.49, -2.99, 0.36], "O229": [-2.38, -0.15, -3.8], "O139": [2.79, 0.54, 3.54], "Al178": [-3.35, 2.43, -1.88], "O217": [-4.15, 2.01, -0.24], "Al170": [-3.91, -2.41, -0.5], "In19": [-0.15, -2.91, 3.68], "O272": [3.83, -2.66], "O236": [-3.71, -2.51, -2.27], "Al151": [2.12, -0.36, -4.69], "Al171": [-1.16, 2.95, -4.19], "O238": [0.74, 5.41, -1.58], "Al190": [0.06, 5.38, -3.46], "O127": [-4.86, 3.66, -2.22], "Al176": [-3.58, -1.94, -5.22], "O250": [-1.06, 4.87, -4.93], "O264": [-5.15, -4.81, -1.5], "O80": [-4.23, 4.7, 4.06], "Zn60": [-4.87, 4.34, 6.22]}, "end, those over 0.1 Å from the start": {"H275": [-1.26, 0.83, 0.86], "H274": [-1.53, 1.03, 0.17], "O113": [0.17, -1.12], "Al152": [0.57, -1.4, -1.14], "Zn58": [-1.78, -1.23, 0.93], "In20": [1.7, -0.27, 1.79], "O100": [2.03, -0.29, -1.5], "O221": [-1.06, -1.59, -1.88], "O226": [0.13, 1.25, 2.51], "O223": [-1.78, 1.34, -1.51], "Al154": [-0.29, 2.22, -1.9], "Zn26": [-0.85, 2.74, 1.53], "O267": [-0.27, 3.21, -0.29], "Al159": [-2.49, -0.24, -2.04], "O254": [1.43, 2.16, -1.52], "O240": [2.56, 1.72, 1.12], "O129": [1.86, -2.66, -1.32], "Al177": [1.66, 2.98, 0.12], "O235": [-3.41, -0.66, -0.49], "O95": [-2.79, -0.33, 2.36], "O109": [3.26, -1.5, 0.8], "Al169": [3.22, -1.49, -0.97], "Zn59": [-1.39, 0.51, 3.47], "O233": [-0.23, 1.51, -3.58], "O242": [-2.47, -2.96], "O229": [-2.37, -0.16, -3.83], "O139": [2.8, 0.51, 3.5], "Al178": [-3.33, 2.42, -1.88], "O217": [-4.08, 1.99, -0.25], "Al170": [-3.88, -2.38, -0.48], "In19": [-0.15, -2.91, 3.67], "O272": [-0.69, 3.86, -2.7], "O236": [-3.69, -2.47, -2.27], "Al151": [2.11, -0.38, -4.71], "Al171": [-1.17, 3.0, -4.25], "O238": [0.76, 5.43, -1.61], "Al190": [0.07, 5.41, -3.48], "O127": [-4.89, 3.64, -2.21], "Al176": [-3.58, -1.94, -5.23], "O250": [-1.09, 4.89, -4.92], "O264": [-5.13, -4.78, -1.51], "O80": [-4.22, 4.71, 4.06], "Zn60": [-4.86, 4.34, 6.22]}}, "other_routes_in_r²SCAN": ["Its top lies 0.61 eV under the given one's, and in it H274–H275 doesn't change as named.", "Its top lies 0.11 eV over the given one's."], "run_times": ["r²SCAN relaxation in our DFT code (273 atoms): 41 s on 16 vCPUs (AMD EPYC).", "r²SCAN single point with a search for lower states in our DFT code, 4 runs (273 to 274 atoms): 136 to 235 s each on 16 vCPUs (AMD EPYC, Intel Xeon).", "sketches of the reaction's routes from a model of springs: 4 s on 2 vCPUs (AMD EPYC).", "searches for saddles and their ends with a learned potential, and not DFT (274 atoms): 147 s on one shared H100.", "r²SCAN single point in our DFT code, 8 runs (274 atoms): 39 to 111 s each on 16 vCPUs (AMD EPYC, Intel Xeon).", "r²SCAN relaxation of a reaction's end in our DFT code, 17 runs (274 atoms): 109 to 578 s each on 16 vCPUs (AMD EPYC, Intel Xeon).", "search of the reaction's routes with the learned potential PET-MAD (274 atoms): 1,525 s on 16 vCPUs (AMD EPYC).", "r²SCAN elastic band in our DFT code, 3 runs (274 atoms): 1,303 to 1,740 s each on 16 vCPUs (AMD EPYC, Intel Xeon).", "HSE06 relaxation in our DFT code (273 atoms): 400 s on 16 vCPUs (AMD EPYC).", "HSE06 single point with a search for lower states in our DFT code (273 atoms): 607 s on 32 vCPUs (AMD EPYC).", "HSE06 relaxation of a reaction's end in our DFT code, 2 runs (274 atoms): 16 to 21 s each on one H200.", "HSE06 elastic band in our DFT code (274 atoms): 138 s on one H200.", "HSE06 single point with a search for lower states in our DFT code, 3 runs (274 atoms): 38 to 46 s each on one H200.", "HISS single point with a search for lower states in our DFT code, 3 runs (274 atoms): 52 to 58 s each on one H200.", "HISS single point with a search for lower states in our DFT code (273 atoms): 625 s on 32 vCPUs (AMD EPYC).", "r²SCAN displacements of hydrogen in our DFT code, 3 runs (274 atoms): 358 to 500 s each on 16 vCPUs (AMD EPYC, Intel Xeon)."]}